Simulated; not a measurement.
{"formula": "Li3Pd4Ge", "space_group": "I4/mmm", "property": "Bader charges", "method": {"name": "r²SCAN, with Bader's analysis of the density", "program": "our DFT code", "known_error": "In our tests on over 100 crystals, our DFT code's and VASP's mean charges of an element differed by 0.01 e in the median, and by about 0.3 e at most, in perchlorates, where our DFT code's match a calculation with all the electrons."}, "notes": ["A Bader charge is not an oxidation state: in a salt it's usually smaller, and in an alloy it also counts how the atoms share the space.", "Our own script averages the atoms' charges, and gives any maximum of the density on a bond between two like atoms of a non-metal or metalloid to those atoms.", "Electrons between the atoms, as in an electride, count as an atom's unless the density has a maximum there."], "values": {"mean_charges_e": {"Li": 0.84, "Pd": -0.71, "Ge": 0.3}, "mean_basin_volumes_Å3": {"Li": 3.0, "Pd": 20.6, "Ge": 13.9}}, "structure": {"cell": {"a": 4.231, "c": 11.767}, "sites": [["Li", "2a", 0, 0, 0], ["Li", "4e", 0, 0, 0.2475], ["Pd", "8g", 0, 0.5, 0.1246], ["Ge", "2b", 0, 0, 0.5]], "relaxed_in": "r²SCAN", "starting_structure": "a calculated one from the Alexandria database"}, "ground_state": {"method": "r²SCAN", "program": "our DFT code", "energy_above_hull_meV_per_atom": 0, "magnetic_order": "none"}, "run_times": {"this_property": ["Our DFT code, r²SCAN single point with Bader charges (8 atoms, 864 k-points): 24 s on 4 vCPUs (Intel Xeon)."]}}